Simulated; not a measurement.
{"formula": "Ag2In6Sn", "space_group": "C2/m", "property": "Bader charges", "method": {"name": "r²SCAN, with Bader's analysis of the density", "program": "our DFT code", "known_error": "In our tests on over 100 crystals, our DFT code's and VASP's mean charges of an element differed by 0.01 e in the median, and by about 0.3 e at most, in perchlorates, where our DFT code's match a calculation with all the electrons."}, "notes": ["A Bader charge is not an oxidation state: in a salt it's usually smaller, and in an alloy it also counts how the atoms share the space.", "Our own script averages the atoms' charges, and gives any maximum of the density on a bond between two like atoms of a non-metal or metalloid to those atoms.", "Electrons between the atoms, as in an electride, count as an atom's unless the density has a maximum there.", "The values leave out spin–orbit coupling.", "The remaining notes are on the crystal's structure and ground state.", "r²SCAN puts grey tin, the reference for Sn, about 0.1 eV per atom too far below white tin, the metal (against the real difference in Mehl et al., arXiv:2010.07168). So a metal's formation energy can be about 0.1 eV too high for each Sn atom, as our fit to measured intermetallics also finds, with a wide scatter. That changes its energy above the hull only where elemental Sn is a competing phase."], "structure": {"cell": {"a": 8.752, "b": 4.587, "c": 11.855, "beta": 103.25}, "sites": [["Ag", "4i", 0.503, 0, 0.3719], ["In", "4i", 0.1312, 0, 0.2727], ["In", "4i", 0.1644, 0, 0.5768], ["In", "4i", 0.3727, 0, 0.1196], ["Sn", "2a", 0, 0, 0]], "relaxed_in": "r²SCAN", "starting_structure": "a calculated one from the Alexandria database"}, "values": {"mean_charges_e": {"Ag": -0.42, "In": 0.19, "Sn": -0.29}, "mean_basin_volumes_Å3": {"Ag": 21.7, "In": 26.2, "Sn": 31.2}}, "ground_state": {"method": "r²SCAN", "program": "our DFT code", "energy_above_hull_meV_per_atom": 68, "magnetic_order": "none"}, "run_times": {"this_property": ["Our DFT code, r²SCAN single point with Bader charges (9 atoms, 405 k-points): 14 s on 16 vCPUs (AMD EPYC)."]}}